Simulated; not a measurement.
{"formula": "Ge", "space_group": "Fd-3m", "property": "the optical frequencies, with the atoms that move in each", "method": {"name": "lattice dynamics at Γ, starting from the crystal as relaxed in HSE06+D3", "program": "our DFT code", "run_in": "HSE06+D3", "as_run": ["Our DFT code calculated the vibrations at Γ by perturbation theory in HSE06+D3, for the relaxed crystal."], "in_general": "The harmonic frequencies at the zone centre of the primitive cell are calculated in the ground state's own method and magnetic order, for a metal or an insulator. They leave out the longitudinal shift, anharmonicity and the rest of the zone, so they can't show that a crystal is stable. Against 15 or more crystals' measurements, r²SCAN's and HSE06's highest frequency was typically 2 or 3% off, more if soft. Our DFT code gives the force constants, or VASP the forces on displaced atoms, from which our own scripts take them. The scripts impose the crystal's symmetry and the acoustic sum rule, and find the modes."}, "notes": ["Our DFT code calculated the vibrations at Γ by perturbation theory in HSE06+D3, for the relaxed crystal."], "structure": {"origin_choice": 2, "cell": {"a": 5.619}, "sites": [["Ge", "8a", 0.125, 0.125, 0.125]], "relaxed_in": "HSE06+D3", "starting_structure": "a measured one from the Crystallography Open Database"}, "values": {"lowest_optical_vibration_at_Γ_in_cm⁻¹": 313, "highest_vibration_at_Γ_without_the_longitudinal_shift_in_cm⁻¹": 313}, "notes_on_the_results": {"notes": ["Optical vibrations at Γ in cm⁻¹: 313 (×3).", "The root mean square of all the frequencies at Γ, with the three acoustic ones as zero, is 221 cm⁻¹."]}, "run_times": {"this_calculation": ["Our DFT code, HSE06+D3 DFPT Γ-point phonons with their ground state (2 atoms, 1,024 k-points): 61 s on 32 vCPUs (Intel Xeon)."]}}